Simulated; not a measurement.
{"material": "amorphous SiO₂/largely crystalline HfO₂ with an oxide layer of 75% Zr and 25% Nd", "family": "dipole layers between amorphous silica and largely crystalline hafnia", "design": {"dopant": "Zr", "codopant": "Nd", "share": 25}, "added_cations_1e14_per_cm2": {"Nd": 1.81, "Zr": 5.44}, "method": "Learned potentials made this structure. NEP89 quenched the two films, and PET-MAD relaxed them, and then, with every mass set to 25 u, melted the middle of the stack at 5000 K, held it at 3200 K for 4.5 ps, cooled it to 1400 K in 9 ps and then to 100 K, and relaxed it. r²SCAN in our DFT code at 500 eV (PAW, Γ point, dipole correction) then relaxed it for up to 12 steps, towards 0.12 eV/Å. Atoms tagged 0 stayed where the potentials put them, and those tagged 2 moved as one body. The undoped stacks' and crystalline oxides' values were calculated beforehand in our DFT code, with the same PAW files. A threshold shift is the vacuum step of a blank, which is the same stack with a layer of HfO₂, less this stack's. The learned potential is poor for open 4f shells, so it melted La in place of Nd, and only the DFT relaxation tells the two apart. There Nd is trivalent, with its 4f electrons held in the core, so their levels are left out of the gap.", "check_against_measurements": "This method missed its check: for six elements, differences between mean shifts were 0.32 V off, where 0.25 was allowed and predicting no change gives 0.44. That supports a large change's direction, and not its size. The other quantities are unchecked. No measured shift was compared for Nd. No measured shift was compared for Zr.", "limits": "There is no silicon channel, gate metal or fixed charge, and the layer was put at the interface by hand. The potentials have no explicit long-range electrostatics. PET-MAD's energies favour large dipoles more than r²SCAN's do, so it probably exaggerates differences between layers. The slab's free faces can set its gap. The melt's height is fixed by an assumed volume for each oxide, which the added thickness mostly repeats.", "note": "This is one small glass. Its step scatters from glass to glass by 0.6 to 1.2 V, depending on the layer, so only the mean of many is a prediction. A state's shares are as our DFT code divides it among the atoms, and another division would give other shares.", "caution": "Some of these results are doubtful; see the notes after them.", "zero_of_the_shifts": "The blank only adds HfO₂ to HfO₂, which should shift nothing, yet its vacuum step lies 0.26 ± 0.05 V from that of the stack with no layer, for an unknown cause. So the zero of these shifts is unsure by about that much, and those from the blank were mostly more negative than the measured ones. This layer's mean shift is negative from the blank and positive from the stack with no layer, so the calculation doesn't show which way it moves a threshold.", "threshold_shift_of_all_cells_V": {"mean": -0.208, "standard_error": 0.073, "cells": 128, "mean_from_the_stack_with_no_layer": 0.056}, "r2SCAN": {"vacuum_step_hafnia_less_silica_eV": -2.497, "slab_gap_eV": 3.715, "highest_filled_state_shares": {"O": 0.96, "Si": 0.03, "Hf": 0.0, "Zr": 0.0, "Nd": 0.0}, "lowest_empty_state_shares": {"O": 0.44, "Si": 0.0, "Hf": 0.42, "Zr": 0.12, "Nd": 0.01}, "threshold_shift_V": 0.498, "largest_force_left_eV_per_angstrom": 0.892, "dopants": {"Nd": {"effective_coordination_number": 5.56, "oxygen_bond_angstrom": 2.407, "share_of_its_oxygens_on_Si": 0.33, "share_of_its_oxygens_on_Hf": 0.75}, "Zr": {"effective_coordination_number": 4.96, "oxygen_bond_angstrom": 2.075, "share_of_its_oxygens_on_Si": 0.22, "share_of_its_oxygens_on_Hf": 0.78}}, "Si_O_Si_bridges": 41, "oxygens_on_one_Si": 14, "O_O_bonds": 0}, "HSE06_on_that_structure": {"vacuum_step_hafnia_less_silica_eV": -2.69, "slab_gap_eV": 4.799}, "structure_from_the_learned_potentials": {"cell_angstrom": [10.5, 10.5, 29.0], "elements": "O O O O Si O O Si O O O Si O O Si O O Si O O O O O O O O O O Si O Si O Si O O Si O Si O O O O Si O Si O O Si O O Si Si Si O O Si O O O O O Si Si O Si Si O Si Si Si O O O O O O O O O O O Hf Hf O Hf Hf O O O O O O O O O O O O O Hf O Hf O Hf O O O Hf O O O O Hf O O O O O Hf O Hf O Hf Hf Hf Hf Hf Hf Hf Hf O O O Hf Hf O O Hf O O O Hf O Hf Zr O Zr O O Zr O O O Zr O Zr O O O Zr O O O Nd O O Nd", "tags": "10111101010011110011001101001001100010001001010101010111000000010100100111211111222121211122212122222212121112221111221211211111212212222222111211111111111111111111111", "positions_angstrom": [[1.1, 1.934, 9.723], [8.316, 8.392, 5.303], [5.244, 3.806, 11.549], [10.159, 10.047, 11.463], [1.676, 2.451, 11.126], [4.408, 7.452, 11.816], [6.318, 6.711, 5.125], [4.331, 3.522, 10.207], [1.421, 1.264, 5.379], [4.673, 2.006, 9.642], [6.534, 1.057, 5.804], [5.37, 5.598, 5.816], [4.492, 9.7, 10.196], [3.81, 2.849, 13.663], [9.445, 6.841, 11.213], [9.723, 5.449, 12.064], [9.181, 1.003, 5.445], [1.27, 0.757, 8.676], [9.567, 3.786, 9.888], [0.541, 3.214, 11.991], [0.269, 9.429, 5.579], [5.67, 9.144, 5.611], [5.326, 7.273, 14.383], [3.513, 7.339, 9.279], [2.613, 5.385, 7.42], [8.411, 3.092, 12.101], [7.86, 4.992, 7.981], [8.038, 2.604, 7.161], [4.93, 3.94, 13.137], [3.978, 0.631, 5.579], [2.709, 4.539, 6.035], [8.606, 7.864, 12.174], [3.694, 8.344, 10.615], [3.137, 3.019, 6.332], [5.168, 0.045, 7.877], [8.206, 8.943, 8.204], [1.166, 9.798, 9.34], [0.126, 0.5, 5.962], [1.202, 4.577, 5.443], [2.591, 0.856, 7.749], [2.818, 3.524, 10.794], [9.595, 8.329, 7.625], [6.825, 8.054, 5.886], [6.305, 3.981, 13.969], [2.78, 1.459, 6.248], [4.381, 4.789, 9.193], [8.992, 4.563, 5.641], [4.125, 6.968, 13.352], [10.44, 6.802, 5.651], [2.227, 1.199, 11.978], [10.389, 5.257, 6.124], [0.826, 9.129, 10.781], [3.793, 6.082, 8.26], [0.307, 7.594, 10.771], [8.906, 6.248, 9.802], [5.894, 10.318, 14.136], [3.939, 5.173, 5.148], [8.042, 10.459, 7.638], [7.034, 8.044, 7.515], [0.086, 0.824, 7.574], [4.993, 6.322, 7.217], [9.786, 8.22, 6.01], [7.77, 4.099, 6.631], [8.149, 8.794, 9.767], [9.235, 4.966, 8.85], [5.294, 0.458, 9.479], [6.305, 4.276, 5.973], [5.329, 0.082, 6.254], [9.648, 3.91, 11.511], [7.97, 1.132, 6.526], [10.423, 5.112, 7.758], [2.34, 8.875, 11.346], [1.286, 7.043, 18.607], [0.213, 3.66, 19.622], [5.849, 7.08, 23.821], [1.526, 2.403, 14.839], [4.794, 3.535, 20.211], [5.077, 1.707, 18.17], [4.805, 0.024, 20.183], [7.298, 6.795, 16.641], [8.612, 1.828, 22.059], [1.892, 8.825, 23.447], [4.478, 0.077, 22.348], [9.964, 8.879, 18.142], [9.726, 3.578, 22.348], [6.118, 5.271, 19.866], [5.89, 5.323, 21.865], [9.103, 0.867, 13.834], [2.719, 7.506, 13.934], [5.514, 4.845, 17.995], [8.291, 7.074, 23.874], [3.039, 0.076, 23.872], [3.363, 5.327, 22.06], [9.05, 10.402, 16.224], [0.598, 7.078, 23.82], [9.312, 5.447, 17.878], [5.849, 3.576, 23.823], [0.641, 8.824, 21.862], [3.04, 3.576, 23.875], [1.891, 5.326, 23.447], [8.29, 0.076, 23.872], [7.144, 8.825, 23.449], [7.149, 7.008, 19.646], [1.892, 1.824, 23.448], [2.514, 9.134, 19.272], [0.64, 5.327, 21.861], [10.177, 0.102, 20.083], [0.584, 8.662, 19.754], [4.896, 8.762, 18.148], [3.362, 1.828, 22.059], [8.614, 8.826, 22.058], [8.611, 5.327, 22.058], [5.645, 7.822, 16.276], [6.282, 1.353, 14.366], [10.485, 1.42, 17.742], [7.368, 3.75, 19.748], [8.29, 3.578, 23.875], [5.89, 1.818, 21.866], [3.955, 3.498, 18.279], [0.639, 1.817, 21.863], [3.702, 0.092, 18.33], [7.721, 1.86, 18.084], [7.142, 1.824, 23.45], [8.78, 0.152, 18.232], [2.763, 1.027, 13.812], [0.768, 5.113, 18.304], [6.401, 1.892, 19.732], [0.754, 1.817, 19.544], [4.477, 3.577, 22.352], [3.309, 7.221, 18.616], [3.04, 7.076, 23.873], [5.89, 8.824, 21.865], [6.372, 9.469, 15.464], [9.728, 0.077, 22.346], [7.142, 5.326, 23.45], [3.362, 8.826, 22.058], [0.599, 3.578, 23.817], [4.478, 7.078, 22.349], [5.85, 0.077, 23.821], [0.598, 0.076, 23.82], [6.873, 9.74, 12.964], [7.788, 2.506, 13.856], [9.741, 7.238, 20.193], [9.728, 7.077, 22.346], [6.21, 8.966, 19.757], [3.586, 7.243, 16.631], [8.628, 7.326, 18.282], [4.286, 10.236, 13.909], [1.243, 10.34, 14.555], [2.491, 4.145, 15.041], [6.735, 0.493, 10.244], [3.758, 3.593, 16.303], [1.196, 4.72, 16.426], [8.098, 9.907, 11.338], [7.423, 0.141, 19.993], [10.256, 1.3, 15.434], [3.936, 5.282, 13.463], [4.61, 6.979, 20.172], [7.447, 9.045, 18.079], [1.989, 8.582, 15.446], [2.823, 5.101, 18.749], [2.931, 10.069, 16.62], [8.949, 2.971, 15.419], [8.821, 8.793, 14.536], [0.191, 7.922, 15.525], [2.602, 1.833, 18.872], [7.673, 3.992, 17.125]]}, "structure_after_r2SCAN": {"cell_angstrom": [10.5, 10.5, 29.0], "elements": "O O O O Si O O Si O O O Si O O Si O O Si O O O O O O O O O O Si O Si O Si O O Si O Si O O O O Si O Si O O Si O O Si Si Si O O Si O O O O O Si Si O Si Si O Si Si Si O O O O O O O O O O O Hf Hf O Hf Hf O O O O O O O O O O O O O Hf O Hf O Hf O O O Hf O O O O Hf O O O O O Hf O Hf O Hf Hf Hf Hf Hf Hf Hf Hf O O O Hf Hf O O Hf O O O Hf O Hf Zr O Zr O O Zr O O O Zr O Zr O O O Zr O O O Nd O O Nd", "tags": "10111101010011110011001101001001100010001001010101010111000000010100100111211111222121211122212122222212121112221111221211211111212212222222111211111111111111111111111", "positions_angstrom": [[1.078, 1.848, 9.798], [8.316, 8.392, 5.303], [5.138, 3.668, 11.683], [10.226, 10.046, 11.286], [1.57, 2.353, 11.242], [4.17, 7.295, 11.734], [6.318, 6.711, 5.125], [4.219, 3.489, 10.287], [1.421, 1.264, 5.379], [4.574, 1.994, 9.672], [6.534, 1.057, 5.804], [5.37, 5.598, 5.816], [4.566, 9.676, 10.222], [3.613, 2.704, 13.77], [9.585, 6.859, 11.131], [10.0, 5.524, 11.997], [9.181, 1.003, 5.445], [1.27, 0.757, 8.676], [9.717, 3.806, 9.849], [0.372, 3.114, 12.069], [0.269, 9.429, 5.579], [5.67, 9.144, 5.611], [5.095, 7.137, 14.166], [3.51, 7.39, 9.197], [2.613, 5.385, 7.42], [8.226, 3.607, 11.877], [7.86, 4.992, 7.981], [8.038, 2.604, 7.161], [4.665, 3.836, 13.242], [3.978, 0.631, 5.579], [2.709, 4.539, 6.035], [8.769, 7.869, 12.102], [3.673, 8.344, 10.554], [3.137, 3.019, 6.332], [5.168, 0.045, 7.877], [8.206, 8.943, 8.204], [1.246, 9.743, 9.192], [0.126, 0.5, 5.962], [1.202, 4.577, 5.443], [2.591, 0.856, 7.749], [2.721, 3.44, 10.939], [9.595, 8.329, 7.625], [6.825, 8.054, 5.886], [6.05, 3.919, 14.117], [2.78, 1.459, 6.248], [4.285, 4.786, 9.299], [8.992, 4.563, 5.641], [3.801, 6.85, 13.248], [10.44, 6.802, 5.651], [2.01, 1.124, 12.158], [10.389, 5.257, 6.124], [0.869, 9.123, 10.627], [3.793, 6.082, 8.26], [0.381, 7.589, 10.563], [8.886, 6.212, 9.837], [5.691, 10.162, 13.552], [3.939, 5.173, 5.148], [8.042, 10.459, 7.638], [7.034, 8.044, 7.515], [0.086, 0.824, 7.574], [4.993, 6.322, 7.217], [9.786, 8.22, 6.01], [7.77, 4.099, 6.631], [8.145, 8.838, 9.767], [9.235, 4.966, 8.85], [5.268, 0.481, 9.467], [6.305, 4.276, 5.973], [5.329, 0.082, 6.254], [9.685, 4.035, 11.454], [7.97, 1.132, 6.526], [10.423, 5.112, 7.758], [2.342, 8.929, 11.267], [1.314, 7.422, 17.688], [-0.031, 3.794, 19.422], [6.091, 7.25, 23.216], [1.278, 2.292, 14.77], [4.91, 3.748, 19.632], [4.882, 2.015, 17.635], [4.929, 0.237, 19.568], [7.43, 6.922, 15.8], [8.854, 1.998, 21.454], [2.134, 8.995, 22.842], [4.72, 0.246, 21.743], [9.907, 9.196, 17.643], [9.967, 3.748, 21.743], [6.286, 5.538, 19.222], [6.132, 5.493, 21.26], [8.766, 0.976, 12.917], [2.376, 7.374, 13.879], [5.325, 5.384, 17.489], [8.533, 7.244, 23.268], [3.281, 0.246, 23.267], [3.605, 5.497, 21.454], [8.839, 10.418, 15.428], [0.84, 7.248, 23.214], [9.268, 5.527, 17.41], [6.091, 3.746, 23.218], [0.883, 8.994, 21.257], [3.282, 3.746, 23.27], [2.133, 5.496, 22.842], [8.532, 0.245, 23.266], [7.386, 8.995, 22.843], [7.404, 7.181, 18.944], [2.134, 1.994, 22.842], [2.542, 9.353, 18.758], [0.882, 5.497, 21.256], [10.315, 0.258, 19.616], [0.635, 8.896, 19.143], [4.866, 8.95, 17.657], [3.604, 1.997, 21.454], [8.856, 8.995, 21.453], [8.853, 5.497, 21.452], [5.563, 7.844, 15.929], [6.035, 1.217, 13.51], [10.22, 1.572, 17.229], [7.35, 3.909, 18.861], [8.532, 3.748, 23.27], [6.132, 1.988, 21.26], [3.732, 3.829, 17.945], [0.881, 1.987, 21.258], [3.689, 0.344, 17.816], [7.418, 1.958, 17.238], [7.384, 1.994, 22.844], [8.594, 0.348, 17.404], [2.699, 0.805, 13.96], [0.576, 5.429, 18.352], [6.361, 2.065, 19.031], [0.592, 1.995, 18.943], [4.719, 3.747, 21.746], [3.327, 7.398, 18.185], [3.282, 7.246, 23.268], [6.132, 8.994, 21.26], [6.156, 9.46, 14.973], [9.97, 0.247, 21.741], [7.384, 5.496, 22.844], [3.604, 8.996, 21.453], [0.841, 3.748, 23.212], [4.719, 7.248, 21.743], [6.092, 0.247, 23.216], [0.84, 0.246, 23.214], [6.738, 9.419, 12.556], [7.444, 2.581, 13.281], [10.155, 7.165, 19.513], [9.97, 7.247, 21.741], [6.332, 9.079, 19.113], [3.499, 7.415, 16.256], [8.798, 7.483, 17.328], [4.109, 10.007, 13.407], [0.998, 10.113, 14.411], [2.149, 4.072, 14.942], [6.737, 0.634, 10.187], [3.673, 3.893, 16.012], [1.174, 4.642, 16.583], [8.163, 10.108, 11.234], [7.491, 0.305, 19.231], [10.009, 1.204, 14.528], [3.62, 5.163, 13.402], [4.839, 7.24, 19.627], [7.374, 9.067, 17.296], [1.588, 8.388, 15.412], [2.686, 5.453, 18.654], [3.011, 10.33, 16.011], [8.69, 2.872, 14.809], [8.324, 8.375, 14.19], [-0.302, 7.723, 15.41], [2.472, 2.045, 18.361], [7.554, 4.159, 16.422]]}, "notes_on_the_results": {"known_limit": "Where our DFT code holds a lanthanide's 4f shell in the core, it uses pslibrary's PAW files with an added f projector. That projector was set by agreement with VASP, so a repeat in VASP isn't wholly independent. "}, "run_times": ["melt and quench of 2 cells with the learned potential PET-MAD, 64 runs (167 atoms): 2,151 to 5,577 s each on 4 vCPUs (AMD EPYC, Intel Xeon).", "r²SCAN relaxation in our DFT code, 128 runs (167 atoms): 138 to 775 s each on 16 vCPUs (AMD EPYC, Intel Xeon).", "HSE06 single point in our DFT code, 4 runs (167 atoms): 468 to 963 s each on 16 vCPUs (AMD EPYC, Intel Xeon)."]}